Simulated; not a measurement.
{"formula": "RbTmP4O12", "space_group": "P2_1/c", "property": "point defect", "of": {"defect": "interstitial Rb"}, "method": {"name": "r²SCAN supercell at one k-point, searched from several starting structures in PBEsol, relaxed in VASP, given its energies by single points in our DFT code, corrected for its size, and set against HSE06's band edges", "program": "VASP 6.6.1 for the supercells' structures, with our DFT code for their energies, our DFT code for the band edges and the permittivity, and pydefect 0.10.1 for the correction", "known_error": "This sort of defect wasn't checked systematically, but donors' levels deeper than 0.1 eV were 0.4 eV from measured ones on average, and anion vacancies' 0.6 eV; formation energies were 0.5 eV off for Schottky and Frenkel pairs, nearly all in halides, and a like calculation of neutral oxygen vacancies was 0.8 eV off. All those tests but the oxygen vacancies' had VASP's energies for the supercells, and not our DFT code's. The cells weren't relaxed again in our DFT code, which would usually change the energies only slightly."}, "notes": ["Charges from +1 to −1 were calculated, in a supercell of 72 atoms whose images lie 8.8 Å apart. There, at one mean-value k-point, away from Γ, VASP relaxed seven defect structures with PBEsol, and then, with r²SCAN, the best at each charge that the defect held. A relaxation stops, often at its first step in the second functional, once it is predicted to gain under 4 meV more in the first or 8 meV in the second, and that gain is counted. One that runs out of steps may have up to 50 meV left. The size correction (after Kumagai and Oba) uses a static permittivity of 6.1 to 7.3 by axis.", "Aligned by the mean electrostatic potential, HSE06's valence-band top lies 0.85 eV below r²SCAN's, and its conduction-band bottom 0.32 eV above r²SCAN's, whose gap is 6.42 eV with the supercell's settings. The 4f electrons of Tm are held in the core, so any band edge, level or trapping that they would bring is left out. Unless it is said below, a deep level stays put while those edges move, so its depth changes by that edge's shift.", "Only its likeliest places were calculated, so a lower one may have been missed. Only the nearest neighbours are listed, so longer bonds may be left out. HSE06 often makes so wide a gap too narrow, by a few tenths of an eV or, in the widest, by over 2 eV, so levels may lie further from one edge or both than is given, and one just inside the true gap may be missed. The edges' error also passes into the formation energies of charged states, and of those with a shallow or localised carrier.", "The remaining notes are on the crystal's structure and ground state.", "Tm is calculated as trivalent, with its 4f electrons held in the core, so their moment and levels are left out. Its PAW file is pslibrary's, regenerated with an added f projector that was set by agreement with VASP.", "Tm's empty 4f level may really lie below the conduction band, and narrow the gap.", "The gap in r²SCAN is usually too narrow, unless a real 4f level lies inside it."], "caution": "Some of these results are doubtful; see the notes after them.", "values": {"host_band_gap_eV": 7.58, "stable_charges": [1], "further_charges_may_be_stable": true, "transition_levels": [], "formation_energy_with_fermi_level_at_valence_band_top_eV": {"+1": -1.85}, "formation_energy_with_fermi_level_in_mid_gap_eV": 1.94, "growth_for_these_energies": {"favours_the_defect": "most", "chemical_potentials_from_elements_at_0_K_eV": {"Rb": -2.7}, "in_equilibrium_with": ["elemental P", "solid RbPO₃ from the Materials Project", "solid RbTmP₂O₇ from the Materials Project"]}, "opposite_growth": {"chemical_potentials_from_elements_at_0_K_eV": {"Rb": -4.37}, "in_equilibrium_with": ["O₂ gas at 1000 K and 1 bar", "solid TmP₃O₉ (structure by analogy)", "solid TmP₅O₁₄ from the Materials Project"], "adds_to_formation_energy_eV": 1.66}}, "structure": {"cell": {"a": 10.199, "b": 8.793, "c": 12.685, "beta": 124.13}, "sites": [["Rb", "4e", 0.2331, 0.0629, 0.0428], ["Tm", "4e", 0.3158, 0.7278, 0.8176], ["P", "4e", 0.0248, 0.0241, 0.2802], ["P", "4e", 0.1985, 0.6128, 0.0247], ["P", "4e", 0.3272, 0.1708, 0.3685], ["P", "4e", 0.3906, 0.0919, 0.7424], ["O", "4e", 0.0364, 0.5508, 0.9011], ["O", "4e", 0.0737, 0.5868, 0.7191], ["O", "4e", 0.1349, 0.5933, 0.3016], ["O", "4e", 0.1555, 0.1571, 0.3455], ["O", "4e", 0.1634, 0.7146, 0.0997], ["O", "4e", 0.269, 0.0469, 0.5967], ["O", "4e", 0.2807, 0.2102, 0.756], ["O", "4e", 0.2973, 0.6727, 0.9818], ["O", "4e", 0.3719, 0.0256, 0.3367], ["O", "4e", 0.4249, 0.5427, 0.325], ["O", "4e", 0.4317, 0.2437, 0.4949], ["O", "4e", 0.4745, 0.6773, 0.7429]], "relaxed_in": "r²SCAN", "starting_structure": "a calculated one from the Materials Project"}, "ground_state": {"method": "r²SCAN", "program": "our DFT code", "energy_above_hull_meV_per_atom": 0, "magnetic_order_without_4f_moments": "none"}, "notes_on_the_results": {"notes": ["The formation energies and levels are from single points in our DFT code with r²SCAN, at the same k-point, on the structures that VASP relaxed: the perfect cell's and the defect's at charges of +1, 0 and −1. The elements' energies are our DFT code's too, as the chemical potentials are. The structures, the spins and the orbitals that decide which states count are VASP's. So are r²SCAN's own gap and band edges above. Our DFT code holds the 4f electrons of Tm in the core too, with an f projector that was set by agreement with VASP.", "At a charge of +1, it has 6 O at 2.62 to 3.11 Å and 1 Rb at 3.11 Å, and one Rb atom has moved 1.4 Å away from it. At a charge of −1, it has 3 O at 2.48 to 2.72 Å, and one O atom has moved 1.4 Å off its site.", "From its element at 0 K, whatever else that would form, it costs 2.70 eV less.", "At a charge of −1 the defect has more electrons than its kind usually holds. The extra electrons may be trapped on the host's atoms beside it, and no run shows whether they would be lower if trapped far away.", "A charge more negative than 0 would be unusual for this defect, and isn't counted. Whether a charge more negative than +1 is stable isn't known, since that turns on an energy that this method can't give.", "These numbers aren't settled, and are only for information. With the Fermi level at the valence-band top, the formation energy came out at 4.82 eV at a charge of 0 and 9.56 eV at −1. Counted from the valence-band top, the runs put the level (+1/−1) at 5.71 eV.", "O₂ is taken as no richer than at 1000 K and 1 bar, and all else is at 0 K. With the Fermi level less than 1.85 eV above the valence-band top its energy is below zero, so it would form until it had pushed the Fermi level back."]}, "run_times": {"this_property": ["Our DFT code, r²SCAN single point (72 atoms, 18 k-points): 15 s on 16 vCPUs (AMD EPYC).", "Our DFT code, HSE06 single point with band energies (72 atoms, 8 k-points, bands at 1 k-point): 6.5 min on 32 vCPUs (Intel Xeon).", "Our DFT code, r²SCAN single point with band energies (72 atoms, 24 k-points, bands at 4 k-points): 28 s on 16 vCPUs (Intel Xeon).", "Our DFT code, r²SCAN DFPT Γ-point phonons, permittivity and Born charges with their ground state (72 atoms, 18 k-points): 2.2 h on 16 vCPUs (AMD EPYC).", "pydefect, finite-size charge corrections, 8 runs: 3 to 4 s each on 4 vCPUs (Intel Xeon), summing to 29 s.", "Our DFT code, r²SCAN single point, 4 runs (1 k-point): from 11 s (73 atoms, spin-polarised) to 30 s (73 atoms, charged cell) on 16 vCPUs (Intel Xeon), summing to 81 s.", "Its runs, timed or not, include those on the perfect crystal, and any on an element, but not those behind its hull of competing phases."]}}